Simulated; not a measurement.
{"formula": "Zr4C2SbSe", "space_group": "P-6m2", "property": "electron–phonon coupling and superconductivity", "method": {"name": "Harmonic phonons and their coupling to the electrons by linear response in PBEsol, with spin–orbit coupling, and then the isotropic Eliashberg equations, with an assumed μ* of 0.13, the conventional value (arXiv:cond-mat/9604124), which we take at the phonons' root mean square energy", "program": "dft", "known_error": "In our tests on 11 heavy superconductors it gave 0.4 to 3.4 times the measured transition temperatures, and typically 0.8 times."}, "notes": ["The mesh of phonons stands for a supercell 13 Å wide. The electrons' smearing of 0.4 eV, with which the phonons were calculated, can hide a weak charge-density wave. For the sums over the Fermi surface, the phonons and their coupling were interpolated onto a much denser mesh.", "A transition temperature of zero means that none was found down to 0.1 K.", "Our own script gets the gap at 0 K, which is Δ and not 2Δ, from the isotropic transition by Mitrović's fit, the coherence length from that gap, and the penetration depth from λ and the plasma energy, as means over directions for a crystal without defects.", "It's in PBEsol since we don't run r²SCAN's linear response with spin–orbit coupling."], "caution": "Some of these results are doubtful; see the notes after them.", "values": {"electron_phonon_coupling_lambda": 0.37, "lambda_by_the_element_that_moves": {"Zr": 0.17, "C": 0.05, "Sb": 0.11, "Se": 0.03}, "three_lowest_branches_share_of_lambda_percent": 40, "most_strongly_coupled_share_of_the_zone_that_gives_half_of_lambda_percent": 39, "superconducting_temperature_K": 0.16, "superconducting_temperature_at_other_mu_star_K": {"0.10": 0.44, "0.16": 0}, "superconducting_temperature_anisotropic_K": 0.37, "superconducting_temperature_by_mcmillans_formula_K": 0.19, "superconducting_temperature_by_allen_and_dynes_formula_K": 0.19, "superconducting_gap_meV": 0.024, "london_penetration_depth_nm": 58, "coherence_length_nm": 3500, "sommerfeld_coefficient_with_phonon_enhancement_mJ_per_K2_per_mol_of_formula_units": 8.7, "states_of_both_spins_at_fermi_level_per_eV_per_atom": 0.34, "plasma_energy_eV": 4.0, "root_mean_square_fermi_speed_1e6_m_per_s": 0.55, "coupling_weighted_logarithmic_mean_phonon_energy_meV": 18, "coupling_weighted_root_mean_square_phonon_energy_meV": 29, "lambda_times_mean_square_phonon_energy_meV2": 310, "phonon_energy_below_which_half_of_lambda_lies_meV": 18, "highest_phonon_energy_meV": 69}, "structure": {"cell": {"a": 3.471, "c": 13.253}, "sites": [["Zr", "2g", 0, 0, 0.353], ["Zr", "2h", "1/3", "2/3", 0.1702], ["C", "2i", "2/3", "1/3", 0.2622], ["Sb", "1a", 0, 0, 0], ["Se", "1d", "1/3", "2/3", 0.5]], "relaxed_in": "r²SCAN", "starting_structure": "a calculated one from the Open Quantum Materials Database"}, "ground_state": {"method": "r²SCAN", "program": "dft", "energy_above_hull_meV_per_atom": 8, "magnetic_order": "none"}, "notes_on_the_results": {"notes": ["The values aren't for the structure given, but for the one to which it relaxes again in PBEsol without spin–orbit coupling, where its volume is 3.2% smaller.", "The density of states is averaged over much less than 0.1 eV, and a mean over that range differs from it.", "The anisotropic transition temperature is from equations that let the gap vary over the Fermi surface, and follow the density of states away from the Fermi level. At a quarter of that temperature, the middle 90% of the states at the Fermi level have gaps of 0.018 to 0.071 meV, a spread of 126% of their mean. With a transition under 1 K, that spread is unsure, and isn't among the values.", "With an eighth of the points on the mesh for the Fermi surface, λ comes out within 1%, and the transition within 0.1 K. The full mesh's density of states is within 3% of the converged one. The phonons' own mesh wasn't refined. At q = (0, 0, 0.5) and q = (0.5, 0, 0.5) in the reciprocal axes of the cell that is given, where a distortion would double the primitive cell, the phonons are merely interpolated, so an instability there could be missed."]}, "run_times": {"this_property": ["PBEsol single point, 2 runs (8 atoms): 9 s (98 k-points) and 17 s (900 k-points) on 4 vCPUs (Intel Xeon).", "PBEsol relaxation (8 atoms, 363 k-points, 7 steps): 33 s on 4 vCPUs (Intel Xeon).", "PBEsol+SOC DFPT electron–phonon coupling with its ground state, Boltzmann resistivity and Eliashberg equations (8 atoms, 432 k-points, 16-point q-mesh, 8,192-point fine k- and q-mesh): 31 min on 60 vCPUs (Intel Xeon).", "Together these used 31 vCPU-hours."]}}